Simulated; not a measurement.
{"property": "hyperfine couplings of a paramagnetic defect, as ESR and ENDOR would see them", "host": "zircon, ZrSiO₄", "formula": "ZrSiO4", "defect": "F on a site of O next to La on a site of Zr", "symbol": "F_O–La_Zr", "charge": 1, "spin_S": "1/2", "method": "Every coupling is calculated by DFT, and not measured, in the plane-wave PAW program VASP 6.6.1 (a patched build), with the tensors as in Szász, Hornos, Marsman and Gali (Phys. Rev. B 88, 075202). Each is under its method's name: the screened hybrid HSE06; DD-PBE0, an unscreened hybrid with a share of 1/ε∞ = 0.257 of exact exchange (with ε∞ from r²SCAN in our DFT code); the meta-GGA r²SCAN; or the GGA PBEsol. With less exact exchange a trapped carrier tends to spread further. The cell has 180 sites, on r²SCAN's lattice from our DFT code, with the Γ point alone, a cutoff of 400 eV and the PAW files F, La_GW, O, Si_GW and Zr_sv_GW. The starting structure and the spin came from an earlier search over sites, shapes and spins, in r²SCAN and HSE06 in our DFT code. HSE06 relaxed it at that spin, aiming at forces under 0.05 eV/Å. Each method was then made self-consistent at that one structure and spin, from HSE06's orbitals. The contact term includes VASP's perturbative term for the core's polarisation at F and O, which VASP finds with a GGA's potential in every method. It leaves out the frozen core's polarisation at La, Si and Zr. No quadrupole coupling is given for La, as the field gradient there depends too much on the PAW file or on spin–orbit coupling. The calculation is scalar-relativistic, with no spin–orbit coupling, and so has no g shift and no orbital term. It has no vibrations either. Nuclear spins, moments and abundances are from EasySpin's table, after Stone (IAEA INDC(NDS)-0658 and 0650).", "lab_check": "For nuclei other than transition-metal guests' own, the method passed its check against 73 measured couplings of 45 centres: HSE06's median error in a coupling's size was 7%, with 65 within 30%. DD-PBE0's was 7%, r²SCAN's 10% and PBEsol's 19%. HSE06's median error in 16 measured quadrupole couplings' sizes was 8%, and 58 of 71 centres had the point group of their source's model. Signs weren't checked, and many of the measured values were read from abstracts or from others' tables. Another 8 measured centres have no finished calculation.", "known_error": "In tests in HSE06 on a few centres, the largest coupling of the atom with the most spin changed by up to 7% in a cell twice as large (5 centres, in SiC, AlN, Si₃N₄ and HfO₂), by up to 3% with a higher cutoff and finer grids (9 centres), and by under 1% when relaxed further (10). In the first two of those tests, weaker couplings changed by up to 11% and 6%. All of those were at the Γ point. For five more centres in smaller cells of InGaZnO₄, In₂O₃ and ZnO, three of them at a mean-value point, the higher cutoff and finer grids changed none by over 4%. In narrower gaps the spin reaches further, and the errors are larger: for Se⁺ in Si, in PBEsol, 512 sites on a mesh changed the nearest Si's coupling by about 20%, and a weaker one by over a factor of two. Each PAW file was tested on a few small radicals or free ions, against all-electron X2C in PySCF in the same functional, with the coupling's operator by our own code. Each isotope below has VASP's error in a for the worst test with s-like spin, and for the worst with pure p or d spin, whose a comes from polarisation alone, where there was such a test. Those errors are percentages of the all-electron HSE06 value, and a positive one lies on the side away from zero. With p or d spin, much of r²SCAN's and PBEsol's difference from HSE06 in a is this error in the core's treatment, so b and the atoms' spins compare the functionals more fairly. The field gradients weren't tested in that way. Quadrupole couplings of B, Zn, Ga, Ge and In may be somewhat off. Searching 61 defects again, with three times the random moves, found a lower state at 7 of their 183 stable charges (4%).", "definitions": "Couplings are for H = S·A·I, with the state's whole spin S, and include the sign of the isotope's magnetic moment. The isotropic part a is the contact term. The axial part b is half of the dipolar principal value of largest size, so an axial tensor has a + 2b along its axis and a − b across it. At g = 2, 28.0 MHz splits a line by 1 mT. Vzz is the electric field gradient's principal value of largest size, and η is |Vxx − Vyy|/|Vzz|. In the methods other than HSE06, b and Vzz are from the principal values whose axes lie nearest to HSE06's. An atom's spin is the net spin, in electrons, of all the space that is nearer to it than to any other atom, so a vacancy's is shared among its neighbours. The parts by angular momentum are those within its PAW sphere, which misses much of a diffuse orbital and can take in some of a neighbour's. Places are in Å from the defect's middle. They and the axes are in the Cartesian frame of the primitive cell below. A small v is a vacancy.", "notes": ["The atom with the most spin lies 4.9 Å from the defect, so the defect's images in the next cells may have helped to set its place.", "A small a of Zr is rough, and wasn't used in finding the point group. The couplings were calculated with VASP's fine grid doubled. "], "structure_in_HSE06": {"in_words": "One F lies on a 3-fold site of O, with 1 Si at 1.65 Å, 1 La at 2.41 Å and 1 Zr at 2.48 Å. One La lies on an 8-fold site of Zr, with 7 O at 2.25 to 2.46 Å and 1 F at 2.41 Å. Those two atoms are 2.41 Å apart.", "atoms_as_element_x_y_z_spin": ["F 1.17 -0.03 -0.29 0.00", "La -1.17 0.03 0.29 0.00", "Si 2.47 -0.02 -1.31 0.00", "O -3.39 -0.01 -0.09 0.00", "O -1.07 -2.26 0.66 0.00", "O 3.51 -0.01 -0.11 0.00", "O -2.36 0.01 2.38 0.00", "O -1.09 2.46 0.61 0.08", "O -1.06 1.26 -1.82 0.00", "O 0.22 0.02 2.33 0.00", "O -1.07 -1.30 -1.78 0.00", "Zr 2.31 -0.02 1.91 0.00", "O 2.31 -1.25 -2.32 0.00", "O 2.29 1.21 -2.31 0.00", "O 2.19 -2.06 1.34 0.00", "O 2.18 2.02 1.33 0.00", "O -0.84 4.83 1.07 0.55", "O 0.09 6.55 2.21 0.35"]}, "spin_on_all_atoms_by_element": {"HSE06": {"F": 0.0, "La": 0.0, "O": 1.03, "Si": -0.01, "Zr": -0.02}, "DD-PBE0": {"F": 0.0, "La": 0.0, "O": 1.03, "Si": -0.01, "Zr": -0.02}, "r²SCAN": {"F": 0.0, "La": 0.01, "O": 1.03, "Si": -0.01, "Zr": -0.02}, "PBEsol": {"F": 0.0, "La": 0.01, "O": 1.02, "Si": -0.01, "Zr": -0.02}}, "isotopes": {"¹³⁹La": {"I": "7/2", "γ/2π_MHz/T": 6.061, "Q_barn": 0.2, "natural_abundance_percent": 99.91, "tests_on_radicals": {"with pure d spin": "none", "with s-like spin": {"all_electron_a_in_HSE06_MHz": 2920, "VASP's_error_percent": {"HSE06": -8, "r²SCAN": -11, "PBEsol": -17}}, "VASP's_error_in_b_in_HSE06_percent": -2}}, "¹⁹F": {"I": "1/2", "γ/2π_MHz/T": 40.078, "natural_abundance_percent": 100.0, "tests_on_radicals": {"with s-like spin": {"all_electron_a_in_HSE06_MHz": 999, "VASP's_error_percent": {"HSE06": -1, "r²SCAN": 7, "PBEsol": 0}}, "with pure p spin": {"all_electron_a_in_HSE06_MHz": 153, "VASP's_error_percent": {"HSE06": 32, "r²SCAN": 205, "PBEsol": 59}}, "VASP's_error_in_b_in_HSE06_percent": 1}}, "¹⁷O": {"I": "5/2", "γ/2π_MHz/T": -5.774, "Q_barn": -0.0256, "natural_abundance_percent": 0.038, "tests_on_radicals": {"with s-like spin": {"all_electron_a_in_HSE06_MHz": -275, "VASP's_error_percent": {"HSE06": 3, "r²SCAN": 15, "PBEsol": 6}}, "with pure p spin": {"all_electron_a_in_HSE06_MHz": -58.8, "VASP's_error_percent": {"HSE06": 5, "r²SCAN": 69, "PBEsol": 19}}, "VASP's_error_in_b_in_HSE06_percent": 2}}, "²⁹Si": {"I": "1/2", "γ/2π_MHz/T": -8.465, "natural_abundance_percent": 4.6832, "tests_on_radicals": {"with s-like spin": {"all_electron_a_in_HSE06_MHz": -416, "VASP's_error_percent": {"HSE06": 1, "r²SCAN": -5, "PBEsol": 2}}, "with pure p spin": {"all_electron_a_in_HSE06_MHz": -145, "VASP's_error_percent": {"HSE06": 3, "r²SCAN": -15, "PBEsol": 8}}, "VASP's_error_in_b_in_HSE06_percent": -1}}, "⁹¹Zr": {"I": "5/2", "γ/2π_MHz/T": -3.975, "Q_barn": -0.176, "natural_abundance_percent": 11.22, "tests_on_radicals": {"with pure d spin": {"all_electron_a_in_HSE06_MHz": 241, "VASP's_error_percent": {"HSE06": 16, "r²SCAN": 58}}, "with s-like spin": {"all_electron_a_in_HSE06_MHz": -255, "VASP's_error_percent": {"HSE06": -12, "r²SCAN": -9, "PBEsol": -10}}, "VASP's_error_in_b_in_HSE06_percent": 0}}}, "about_the_shells": "No symmetry was imposed on the runs. The approximate point group has those of the crystal's operations that keep the nearby atoms within 0.07 Å (0.2 Å in a flexible network, if its bonds match), and the main spins and their couplings within 15%, in HSE06 or on a mesh if one was run. Spins and tensors are averaged over it, since the supercell and its k-point often have less symmetry than the defect. Where they split like nuclei by more than that, the group found is too low. A shell is the nuclei of one element that lie about as far from the defect's middle and whose principal values match within about 5% of the largest, by symmetry or by chance. Its values are their mean, and its place, neighbours and axis are those of one of them. Only the defect's own atoms, those with the most spin and the most strongly coupled are given, and none that lies nearly as close to the defect's image in the next cell. The values are for one frozen structure, whose spin can be gathered on fewer atoms than ESR finds. A real centre that hops or tunnels between like distortions shows their average, and one on another of the host's sites may differ.", "approximate_point_group": "C1", "shells": [{"nucleus": "¹³⁹La", "count": 1, "role": "the defect's own", "place_Å": "-1.17 0.03 0.29", "from_the_nearest_atom_with_the_most_spin_Å": 4.87, "neighbours": "7 O at 2.25 to 2.46 Å and 1 F at 2.41 Å", "spin_on_each_atom": {"HSE06": 0.003, "DD-PBE0": 0.003, "r²SCAN": 0.005, "PBEsol": 0.006}, "spin_in_its_sphere_in_HSE06": {"p": 0.003}, "isotropic_a_MHz": {"HSE06": 10.7, "DD-PBE0": 10.9, "r²SCAN": 14.9, "PBEsol": 3.86}, "axial_b_MHz": {"HSE06": 6.95, "DD-PBE0": 6.66, "r²SCAN": 11.0, "PBEsol": 14.0}, "principal_values_in_HSE06_MHz": [24.6, 3.8, 3.71], "axis_of_b_in_HSE06": "0.03 0.99 0.15"}, {"nucleus": "¹⁹F", "count": 1, "role": "the defect's own", "place_Å": "1.17 -0.03 -0.29", "from_the_nearest_atom_with_the_most_spin_Å": 5.44, "neighbours": "1 Si at 1.65 Å, 1 La at 2.41 Å and 1 Zr at 2.48 Å", "spin_on_each_atom": {"HSE06": 0.0, "DD-PBE0": 0.0, "r²SCAN": 0.0, "PBEsol": 0.0}, "isotropic_a_MHz": {"HSE06": -0.1, "DD-PBE0": -0.09, "r²SCAN": -0.25, "PBEsol": -0.23}, "core's_part_of_a_in_HSE06_MHz": 0.01, "axial_b_MHz": {"HSE06": 0.42, "DD-PBE0": 0.42, "r²SCAN": 0.4, "PBEsol": 0.37}, "principal_values_in_HSE06_MHz": [0.73, -0.59, -0.45], "axis_of_b_in_HSE06": "-0.46 0.84 0.27"}, {"nucleus": "¹⁷O", "count": 1, "role": "the one with the most spin in HSE06", "place_Å": "-0.84 4.83 1.07", "neighbours": "1 Si at 1.65 Å and 1 Zr at 2.11 Å", "spin_on_each_atom": {"HSE06": 0.55, "DD-PBE0": 0.556, "r²SCAN": 0.487, "PBEsol": 0.42}, "spin_in_its_sphere_in_HSE06": {"s": 0.011, "p": 0.471}, "isotropic_a_MHz": {"HSE06": -58.4, "DD-PBE0": -58.5, "r²SCAN": -79.2, "PBEsol": -32.8}, "core's_part_of_a_in_HSE06_MHz": 76.0, "axial_b_MHz": {"HSE06": -89.8, "DD-PBE0": -90.7, "r²SCAN": -79.9, "PBEsol": -66.7}, "principal_values_in_HSE06_MHz": [-238, 31.9, 30.9], "axis_of_b_in_HSE06": "0.41 0.58 0.70", "quadrupole_coupling_eQVzz/h_MHz": {"HSE06": -9.11, "DD-PBE0": -9.25, "r²SCAN": -7.65, "PBEsol": -6.11}, "η_in_HSE06": 0.79}, {"nucleus": "¹⁷O", "count": 1, "place_Å": "0.09 6.55 2.21", "from_the_nearest_atom_with_the_most_spin_Å": 2.26, "neighbours": "1 Si at 1.66 Å and 2 Zr at 2.21 to 2.30 Å", "spin_on_each_atom": {"HSE06": 0.349, "DD-PBE0": 0.348, "r²SCAN": 0.335, "PBEsol": 0.311}, "spin_in_its_sphere_in_HSE06": {"s": 0.009, "p": 0.301}, "isotropic_a_MHz": {"HSE06": -54.3, "DD-PBE0": -54.4, "r²SCAN": -64.6, "PBEsol": -33.6}, "core's_part_of_a_in_HSE06_MHz": 49.1, "axial_b_MHz": {"HSE06": -58.0, "DD-PBE0": -58.0, "r²SCAN": -55.2, "PBEsol": -49.4}, "principal_values_in_HSE06_MHz": [-170, 4.49, 2.99], "axis_of_b_in_HSE06": "0.31 0.86 0.41", "quadrupole_coupling_eQVzz/h_MHz": {"HSE06": 4.23, "DD-PBE0": 4.23, "r²SCAN": 3.89, "PBEsol": 3.47}, "η_in_HSE06": 0.95}, {"nucleus": "¹⁷O", "count": 1, "place_Å": "-1.09 2.46 0.61", "from_the_nearest_atom_with_the_most_spin_Å": 2.43, "neighbours": "1 Si at 1.60 Å, 1 Zr at 2.14 Å and 1 La at 2.45 Å", "spin_on_each_atom": {"HSE06": 0.078, "DD-PBE0": 0.077, "r²SCAN": 0.096, "PBEsol": 0.099}, "spin_in_its_sphere_in_HSE06": {"s": 0.001, "p": 0.072}, "isotropic_a_MHz": {"HSE06": -4.89, "DD-PBE0": -4.84, "r²SCAN": -9.75, "PBEsol": -2.69}, "core's_part_of_a_in_HSE06_MHz": 12.0, "axial_b_MHz": {"HSE06": -14.3, "DD-PBE0": -14.1, "r²SCAN": -16.9, "PBEsol": -16.5}, "principal_values_in_HSE06_MHz": [-33.5, 9.52, 9.33], "axis_of_b_in_HSE06": "-0.07 0.99 -0.12", "quadrupole_coupling_eQVzz/h_MHz": {"HSE06": 3.42, "DD-PBE0": 3.4, "r²SCAN": 3.35, "PBEsol": 3.32}, "η_in_HSE06": 0.64}, {"nucleus": "²⁹Si", "count": 1, "place_Å": "-1.03 3.41 1.89", "from_the_nearest_atom_with_the_most_spin_Å": 1.65, "neighbours": "4 O at 1.60 to 1.65 Å", "spin_on_each_atom": {"HSE06": -0.008, "DD-PBE0": -0.007, "r²SCAN": -0.009, "PBEsol": -0.005}, "spin_in_its_sphere_in_HSE06": {"s": -0.003, "p": -0.007, "d": 0.001}, "isotropic_a_MHz": {"HSE06": 24.4, "DD-PBE0": 24.5, "r²SCAN": 23.6, "PBEsol": 18.7}, "axial_b_MHz": {"HSE06": -0.94, "DD-PBE0": -0.95, "r²SCAN": -0.7, "PBEsol": -0.71}, "principal_values_in_HSE06_MHz": [25.7, 25.0, 22.5], "axis_of_b_in_HSE06": "0.08 0.91 -0.41"}, {"nucleus": "²⁹Si", "count": 1, "place_Å": "-1.16 6.61 3.30", "from_the_nearest_atom_with_the_most_spin_Å": 2.87, "neighbours": "4 O at 1.61 to 1.66 Å", "spin_on_each_atom": {"HSE06": -0.004, "DD-PBE0": -0.004, "r²SCAN": -0.004, "PBEsol": -0.002}, "spin_in_its_sphere_in_HSE06": {"s": -0.002, "p": -0.003}, "isotropic_a_MHz": {"HSE06": 13.1, "DD-PBE0": 13.1, "r²SCAN": 13.8, "PBEsol": 11.2}, "axial_b_MHz": {"HSE06": -0.56, "DD-PBE0": -0.55, "r²SCAN": -0.5, "PBEsol": -0.47}, "principal_values_in_HSE06_MHz": [13.9, 13.5, 12.0], "axis_of_b_in_HSE06": "-0.44 0.26 0.86"}, {"nucleus": "⁹¹Zr", "count": 1, "place_Å": "-1.12 6.76 0.26", "from_the_nearest_atom_with_the_most_spin_Å": 2.11, "neighbours": "8 O at 2.05 to 2.31 Å", "spin_on_each_atom": {"HSE06": -0.014, "DD-PBE0": -0.014, "r²SCAN": -0.012, "PBEsol": -0.009}, "spin_in_its_sphere_in_HSE06": {"s": -0.003, "p": -0.001, "d": -0.01}, "isotropic_a_MHz": {"HSE06": 10.7, "DD-PBE0": 11.2, "r²SCAN": 9.04, "PBEsol": 7.83}, "axial_b_MHz": {"HSE06": 0.47, "DD-PBE0": 0.47, "r²SCAN": 0.43, "PBEsol": 0.34}, "principal_values_in_HSE06_MHz": [11.6, 10.6, 9.88], "axis_of_b_in_HSE06": "0.43 -0.38 0.82", "quadrupole_coupling_eQVzz/h_MHz": {"HSE06": -25.6, "DD-PBE0": -25.6, "r²SCAN": -26.5, "PBEsol": -26.8}, "η_in_HSE06": 0.69}], "agreement_between_methods": {"about": "Each is against HSE06. The overlap is 1 − Σ|s − s′|/Σ(|s| + |s′|) over all atoms, and is 1 where their spins are the same. The counts and the mean are over the shells above that have a principal value of 5 MHz or more in HSE06, and the mean is of the changes' sizes, in the principal value whose axis lies nearest to that of HSE06's largest. DD-PBE0 has nearly HSE06's share of exact exchange in this host, so their agreement is little test.", "DD-PBE0": {"overlap_of_the_atoms'_spins": 0.99, "shells_with_the_same_sign_of_a": "7 of 7", "same_strongest_shell": true, "mean_change_in_the_largest_principal_value_percent": 1}, "r²SCAN": {"overlap_of_the_atoms'_spins": 0.93, "shells_with_the_same_sign_of_a": "7 of 7", "same_strongest_shell": true, "mean_change_in_the_largest_principal_value_percent": 15}, "PBEsol": {"overlap_of_the_atoms'_spins": 0.84, "shells_with_the_same_sign_of_a": "7 of 7", "same_strongest_shell": true, "mean_change_in_the_largest_principal_value_percent": 22}}, "host_crystal": {"space_group": "I4_1/amd", "primitive_cell_Å": ["3.3114 3.3114 2.9940", "-3.3114 -3.3114 2.9940", "3.3114 -3.3114 -2.9940"], "supercell_matrix": [[-3, -2, -2], [2, 0, -1], [0, -1, 2]], "nearest_image_Å": 13.8}, "run_times": ["a rough start in PBEsol or PBEsol+U, an HSE06 relaxation, and the couplings in HSE06 and then in the three other methods, in VASP (180 atoms): 22,104 s on 16 vCPUs (AMD EPYC)."]}